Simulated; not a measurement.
{"formula": "Li4Pr3Ge4", "space_group": "Immm", "property": "orbital make-up of the electronic states", "method": {"name": "r²SCAN, with Löwdin's projections of the states", "program": "our DFT code", "known_error": "In our tests on 61 crystals, our DFT code and VASP agreed within 0.05 eV on a centre and 1 point on a share nine times in ten, but another choice of orbitals often changes a share by 10 to 60% of itself, and typically moves a centre by 0.1 eV, or by 0.3 for an early metal's d and 0.7 for a metal's p."}, "notes": ["Our DFT code projects the states on free atoms' orbitals, made orthogonal by Löwdin's method, and our own script averages over energy, so counts and shares are approximate.", "A shell's centre is the mean energy of the middle 80% of its filled states, over all its element's atoms, and its marks are the means around their 10% and 90% points. Its count includes its share of the bonds, so a formally empty shell has one too.", "Energies are from the Fermi level, and states are counted down to −17 eV. A shell may have gaps between its marks, so its centre is a mean and needn't be a level. Weight in a distant band can pull a mark far out, and the centre too.", "Densities of states are of both spins, and are converged to about 5%, except beside narrow peaks and in dips. Those at the Fermi level are averaged over about 0.1 eV, so beside a steep edge they take in its tail.", "The rest of the states lies in shells that aren't named, such as most elements' outer s, or in no orbital, as between the atoms. Most metals' empty p shells aren't projected on, so their neighbours' counts and shares take in part of that weight.", "The d shell of Pr is wide enough to take in part of the neighbours' states, so its weight in the filled states and at the Fermi level can be too high.", "The remaining notes are on the crystal's structure and ground state.", "Pr is calculated as trivalent, with its 4f electrons held in the core, so their moment and levels are left out. Its PAW file is pslibrary's, regenerated with an added f projector that was set by agreement with VASP."], "structure": {"cell": {"a": 4.458, "b": 6.879, "c": 14.848}, "sites": [["Li", "8l", 0, 0.31, 0.3287], ["Pr", "2a", 0, 0, 0], ["Pr", "4j", 0.5, 0, 0.368], ["Ge", "4h", 0, 0.1829, 0.5], ["Ge", "4i", 0, 0, 0.213]], "relaxed_in": "r²SCAN", "starting_structure": "a measured one from the Crystallography Open Database"}, "values": {"filled_shells": {"Pr 5d": {"electrons_per_atom": 2.2, "centre_eV": -1.67, "lower_mark_eV": -6.1, "upper_mark_eV": -0.4}, "Ge 4s": {"electrons_per_atom": 1.4, "centre_eV": -7.73, "lower_mark_eV": -9.3, "upper_mark_eV": -6.0}, "Ge 4p": {"electrons_per_atom": 3.3, "centre_eV": -1.51, "lower_mark_eV": -2.9, "upper_mark_eV": -0.5}}, "states_at_the_fermi_level_per_eV_per_atom": 0.24, "mean_states_per_eV_per_atom_in_ranges_from_the_fermi_level": {"−1.5 to 0 eV": 0.7, "−0.3 to 0 eV": 0.28, "0 to 0.3 eV": 0.18, "0 to 1.5 eV": 0.23}, "shares_at_the_fermi_level_percent": {"Ge 4p": 50, "Pr 5d": 43, "Ge 4s": 1, "the rest": 6}, "states_at_the_fermi_level_per_eV_per_atom_of_its_element": {"Pr 5d": 0.38, "Ge 4s": 0.008, "Ge 4p": 0.33}}, "ground_state": {"method": "r²SCAN", "program": "our DFT code", "energy_above_hull_meV_per_atom": 0, "magnetic_order_without_4f_moments": "none"}, "notes_on_the_results": {"notes": ["Within 1.5 eV of the Fermi level the density of states, per eV and atom and averaged over about 0.1 eV, is highest (1.21) at −0.80 eV. It stays above half of that from −1.48 to −0.48 eV. Within 1.5 eV of the Fermi level it is lowest (0.14) at +0.70 eV."]}, "run_times": {"this_property": ["Our DFT code, r²SCAN single point with density of states (11 atoms, 8×8×8 k-mesh, 15×15×15 k-mesh for the density of states): 47 s on 16 vCPUs (AMD EPYC)."]}}